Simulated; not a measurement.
{"material": "amorphous Ti₄₈Ta₂₅Hf₇Te₂₀ oxide", "nominal_atomic_percent": {"Hf": 2.24, "O": 68.0, "Ta": 8.0, "Te": 6.4, "Ti": 15.36}, "how_its_cells_were_made": "The learned potential PET-MAD-S 1.6 cooled 6 melts of about 100 atoms (starting temperature 4000 to 4300 K) at 87 to 94 K/ps, with its pressure corrected to DFT's, to 45% of their starting temperature, and then to 300 K in a few ps. VASP, in r²SCAN+rVV10 without spin, then relaxed each glass's atoms and volume at 0 K. Springs kept the hot anions from pairing. So fast a quench leaves more disorder than a real glass has, and the composition may really crystallise or unmix.", "cell": "Number 6 of 6. One cell's values scatter about the glass's.", "atoms_in_the_cell": {"Hf": 2, "O": 68, "Ta": 8, "Te": 6, "Ti": 16}, "structure": {"method": "A learned potential's quench, last relaxed in r²SCAN+rVV10 by our DFT code.", "cubic_cell_side_angstrom": 11.177, "positions_angstrom": {"Hf": [[10.76, 9.13, 4.79], [8.37, 1.92, 7.62]], "O": [[7.81, 1.34, 2.94], [5.06, 7.03, 9.85], [3.32, 2.85, 5.45], [0.01, 0.32, 1.92], [4.98, 7.5, 1.32], [1.07, 4.09, 1.64], [4.52, 8.89, 7.69], [2.81, 7.53, 10.61], [0.9, 5.81, 9.27], [6.94, 8.97, 2.52], [0.63, 9.08, 0.24], [4.47, 9.33, 4.05], [5.85, 1.66, 0.21], [9.75, 5.24, 2.39], [1.17, 3.38, 9.1], [5.69, 4.08, 5.75], [2.5, 4.59, 3.86], [3.12, 6.0, 1.85], [3.0, 10.61, 5.63], [6.09, 5.61, 7.93], [1.33, 8.05, 4.92], [4.47, 1.23, 3.73], [2.81, 4.85, 10.57], [7.65, 0.8, 9.25], [1.12, 10.45, 4.06], [8.34, 6.49, 7.67], [6.51, 10.76, 4.75], [1.9, 0.91, 7.78], [7.12, 8.67, 8.99], [7.69, 3.92, 1.25], [2.55, 8.94, 2.41], [6.82, 8.34, 6.34], [1.07, 2.43, 0.07], [3.69, 3.5, 8.17], [5.01, 0.97, 6.53], [3.23, 6.32, 7.93], [10.79, 8.83, 2.69], [0.58, 1.97, 5.56], [0.73, 6.27, 0.58], [10.14, 4.49, 10.83], [8.43, 0.09, 6.65], [1.65, 8.43, 8.71], [6.53, 2.88, 7.76], [3.31, 1.28, 10.21], [11.14, 10.37, 6.41], [10.12, 1.51, 8.6], [5.39, 3.82, 3.02], [7.69, 5.89, 10.35], [8.77, 7.19, 1.19], [8.85, 3.9, 7.52], [0.63, 0.18, 10.09], [7.86, 5.68, 5.27], [10.99, 4.36, 4.51], [10.03, 7.84, 6.41], [1.5, 4.59, 6.66], [10.26, 7.63, 9.33], [8.89, 10.12, 1.33], [5.35, 4.73, 0.31], [5.34, 10.65, 9.5], [8.13, 2.35, 5.54], [1.95, 2.23, 3.36], [3.87, 2.62, 1.54], [9.54, 10.91, 3.97], [8.89, 8.22, 4.22], [2.29, 0.35, 1.45], [10.28, 2.44, 2.6], [9.34, 1.23, 0.13], [4.88, 10.53, 1.12]], "Ta": [[9.28, 0.66, 1.99], [4.02, 6.12, 0.16], [7.25, 4.66, 6.83], [8.06, 0.57, 4.86], [8.8, 5.29, 0.61], [1.33, 0.37, 6.11], [5.14, 9.05, 2.25], [4.76, 2.84, 6.82]], "Te": [[9.97, 0.1, 9.82], [6.64, 0.06, 10.69], [10.31, 6.5, 7.86], [9.44, 3.86, 3.61], [6.19, 9.73, 7.73], [1.36, 5.78, 2.45]], "Ti": [[6.75, 6.81, 9.15], [0.9, 4.38, 10.81], [1.47, 3.6, 5.17], [4.73, 0.03, 4.96], [1.68, 1.63, 9.52], [5.83, 3.37, 1.32], [2.49, 9.23, 4.27], [0.9, 7.65, 10.27], [3.76, 3.05, 3.48], [3.38, 7.86, 8.77], [3.81, 0.97, 0.72], [8.85, 8.55, 2.3], [2.29, 4.78, 8.29], [1.03, 9.86, 1.79], [8.2, 7.42, 5.77], [1.01, 1.99, 1.89]]}}, "density": {"method": "The volume that VASP's r²SCAN+rVV10 gave after the learned potential's quench.", "known_error": "It was 4% from the measured density (root mean square) in 45 oxide glasses and dense films.", "g_per_cm3": 5.26}, "thermal_conductivity": {"method": "Calculated by the harmonic theory of Allen and Feldman, in r²SCAN+rVV10 without spin, by our plane-wave PAW DFT code. That relaxed the cell's atoms again at its volume, to 0.003 eV/Å, and found its force constants by perturbation theory, at 500 eV and Γ. They were interpolated to 4×4×4 wavevectors, with the long-ranged forces of the Born charges. A mode's diffusivity sums its couplings to the others by the heat flux, and we gave that sum's delta function a Gaussian's standard deviation of 1.1 meV, which is four spacings of the lower half of the modes. The modes have Bose–Einstein statistics, and the structure is frozen at every temperature. Anharmonicity, the long free paths of sound waves, any electrons' heat and a film's interfaces are left out.", "known_error": "It usually reads low, and it failed its check on films. For about 55 bulk oxide glasses at room temperature, it gave a median 0.8 of the measured value, and 0.65 to 1.1 for eight in ten. About a quarter of those were measured as diffusivities, which we multiplied by our own heat capacities. For 19 oxide and nitride films the median was 0.8 too, but that range was 0.5 to 1.6, and it predicted the changes between one laboratory's films no better than assuming none. In–Zn and In–Ga–Zn oxides read 0.45 to 0.75, and no oxide of Hf or Zr could be checked. Other temperatures are nearly unchecked, and the cold values can be much lower still, as Si₃N₄'s was at 100 K.", "at_300_k_w_per_m_k": 0.648, "along_x_y_and_z_at_300_k_w_per_m_k": [0.689, 0.589, 0.667], "by_temperature_w_per_m_k": {"100 K": 0.321, "150 K": 0.442, "200 K": 0.532, "250 K": 0.599, "300 K": 0.648, "400 K": 0.714, "500 K": 0.752, "600 K": 0.776}}, "dielectric_response": {"method": "Perturbation theory in r²SCAN+rVV10 by our DFT code, on a shifted 2×2×2 mesh, with the ions' part from the harmonic modes at Γ. One soft mode can dominate that part in a cell.", "known_error": "These weren't themselves checked against measurements. In 356 oxide cells both constants were a median 2% above those of a method in VASP, whose static constant erred by about 25% against measured oxides. That one was 1.6 to 1.8 times too high for five of nine films with much La or Zr, and only 0.4 to 0.6 of the four highest measured constants, those of Nb₂O₅, SrTa₂O₆, LaLuO₃ and a bismuth borate.", "electronic_dielectric_constant": 4.41, "static_dielectric_constant": 18.8, "mean_born_charges_e": {"Hf": 4.98, "O": -2.37, "Ta": 5.78, "Te": 4.28, "Ti": 4.97}}, "run_times": ["r²SCAN+rVV10 relaxation, perturbation theory with a field and Allen–Feldman sums in our DFT code (100 atoms): 851 s on 16 vCPUs (AMD EPYC)."]}